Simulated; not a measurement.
{"title": "Further dissociation, on bare W(110): first SiH₄ dissociates at its bond to H; and in this step the fragment gives H to the face", "sort": "further dissociation", "process": "Steps of this sort occur in chemical vapour and atomic layer deposition. These molecules and this surface are one of many combinations that were calculated for comparison, and need not be a working process.", "equation": "SiH₃* → SiH₂* + H*", "notation": "A star marks what is bound to the surface.", "surface": "bare W(110), carrying the product of SiH₄ → SiH₃* + H*. Its Si atom is bonded to three W of the face's own", "molecules": ["SiH₄, silane"], "series": [{"series": "on several surfaces: first SiH₄ dissociates at its bond to H; and in this step the fragment gives H to the face", "what_changes": "the surface", "here": "bare W(110)"}, {"series": "on bare W(110): SiH₄ loses one H after another, the first as it arrives from the gas", "what_changes": "the number of ligands already lost", "here": 1}], "method": {"slab": "The slab was cut from the bulk crystal, with 4 atomic layers. The lowest 2 are held at the bulk's places. The cell has r²SCAN+rVV10's own lattice constants. For this record DFT relaxed all but the 32 held atoms of the slab's 69 (W₆₄SiH₄), in a periodic cell of 10.95 by 10.95 Å at 109° (1.13 nm²) that is 22.5 Å high.", "dft": "Plane-wave PAW DFT in our DFT code, with a cutoff of 510 eV (around which the plane waves fade out), a 3×3 mesh of k-points centred on Γ, Gaussian smearing of 0.2 eV and a dipole correction. Structures were converged on r²SCAN+rVV10's own forces, to 0.03 eV/Å unless a doubt says otherwise, by our optimiser, in which a learned potential only chooses the next point. Each energy is then a single point with a search for lower electronic states, magnetic ones included. The values in rev-vdW-DF2 and RPBE are such single points on r²SCAN+rVV10's structures, and not those methods' own minima or saddles. RPBE has no dispersion term, so can put a state that dispersion binds, as it does a large adsorbed molecule, far too high.", "search": "Paths were searched with the potential PET-MAD (PET-MAD-S 1.6, learned from r²SCAN without spin), with D3(BJ) added. From 9 choices of reacting atoms it relaxed 197 poses with the bonds half made, tried to climb from 32 of them to saddles, and drove the bonds from 20 other starts, and found 26 paths, repeats included. The choices were of these sorts: towards a WH bonded to one Si and ten W; towards a W atom bonded to ten W. A second learned potential made 150 further searches for saddles. 8 of the lowest paths were then tried in DFT. The record gives one that runs downhill from the gas if there is one, and otherwise the lowest, preferring those without side reactions. Each saddle has a negative curvature in DFT, and was followed down on both sides. A lower path, or another reaction altogether, may exist.", "zero_point_terms": "They are harmonic, from the vibrations of 5 atoms at and around the reacting bonds, with all the others held. Each is for r²SCAN+rVV10's own states, and needn't suit a method whose value is between others.", "warnings": "The optimiser's points go through the program's interface for dynamics, which can warn of a trajectory's energy whenever the search jumps to an unrelated structure. A real change of electronic state at a given structure shows against its single point, and is then listed as a doubt."}, "known_errors": ["This sort of step hasn't been checked against measurements. Where 17 of our saddles' energies from the gas were set against experiments, mostly for small molecules on silicon and metals, r²SCAN+rVV10 was off by 0.38 eV on average (70% of their mean size), and too low in 16. On the same structures the error was 0.30 eV (55%) in rev-vdW-DF2, 0.28 eV (51%) in RPBE.", "In 97 random steps of this kind, searched with one potential, a second search with twice the tries found a path more than 0.1 eV lower, or one with no barrier, in 16, where barriers averaged 0.9 eV. Three slower ones hadn't ended, and neither search can find a mechanism that wasn't among its routes.", "On our structures, mostly of non-metals, VASP's single points repeated 133 of r²SCAN+rVV10's barriers to 0.008 eV on average (1% of their mean size), and 159 reaction energies to 0.012 eV (1%). A finer k-mesh moved such values by under 0.01 eV on average (under 1%), and by 0.17 eV at most.", "Energies are electronic ones, extrapolated to no smearing, with no zero-point, thermal or entropy terms and no spin–orbit coupling. They hold for this slab and coverage, and the slab's size wasn't varied for this case."], "reacting_bonds": {"site_and_mechanism": "towards a WH bonded to one Si and ten W", "bonds_to_break": ["Si65–H68"]}, "outcome": "One saddle was found on the path.", "values": [{"quantity": "barrier", "definition": "The energy of the saddle less that of the surface before the step.", "eV": {"r²SCAN+rVV10": 0.04, "rev-vdW-DF2": 0.04, "RPBE": 0.04}, "agreement": "The slab's 2 methods with dispersion span 0.00 eV.", "zero_point_term_to_add_eV": {"r²SCAN+rVV10": -0.05}}, {"quantity": "reverse barrier", "definition": "The energy of the saddle less that of the path's end.", "eV": {"r²SCAN+rVV10": 0.47, "rev-vdW-DF2": 0.41, "RPBE": 0.4}, "agreement": "The slab's 2 methods with dispersion span 0.06 eV, or 13% of r²SCAN+rVV10's value.", "zero_point_term_to_add_eV": {"r²SCAN+rVV10": -0.04}}, {"quantity": "reaction energy", "definition": "The energy of the path's end less that of the surface before the step. It's negative where the step releases energy. The product is the minimum in which this path ends, and may not be the lowest.", "eV": {"r²SCAN+rVV10": -0.43, "rev-vdW-DF2": -0.37, "RPBE": -0.36}, "agreement": "The slab's 2 methods with dispersion agree on the sign, and span 0.06 eV, or 14% of r²SCAN+rVV10's value. RPBE, without dispersion, has the same sign as r²SCAN+rVV10.", "zero_point_term_to_add_eV": {"r²SCAN+rVV10": -0.01}}], "rate_constants": {"about": "log₁₀ of rates in s⁻¹ over one saddle at one site, by harmonic transition-state theory. Each takes its method's energies, and r²SCAN+rVV10's quantum vibrations of the atoms that the zero-point terms cover, with those under 50 cm⁻¹ raised to that. The spread is that of the methods with dispersion. It isn't the whole error, since tunnelling, other paths, anharmonic motion and the other atoms' entropy are left out. None is given where a barrier is too low for the theory, or from a molecule that the method binds by under 3kT. They haven't been checked against measurements, and aren't rates of growth or etching.", "tables": [{"of": "Backwards from the path's end over the saddle.", "rates": [{"celsius": 100, "log10_per_second": {"r²SCAN+rVV10": 7.2, "rev-vdW-DF2": 8.0, "RPBE": 8.1}, "spread_in_decades": 0.8}, {"celsius": 200, "log10_per_second": {"r²SCAN+rVV10": 8.5, "rev-vdW-DF2": 9.1, "RPBE": 9.2}, "spread_in_decades": 0.6}, {"celsius": 300, "log10_per_second": {"r²SCAN+rVV10": 9.4, "rev-vdW-DF2": 9.9, "RPBE": 10.0}, "spread_in_decades": 0.5}, {"celsius": 400, "log10_per_second": {"r²SCAN+rVV10": 10.0, "rev-vdW-DF2": 10.4, "RPBE": 10.5}, "spread_in_decades": 0.4}]}]}, "notes": ["A separate search over sites and conformers found no product of this equation alone that lies more than 0.05 eV below this path's."], "states": {"about": "All of these are r²SCAN+rVV10's, unless a key names another method. An atom's number is its place in the cell, and a bonded neighbour is any atom within about 1.3 times the sum of the covalent radii, which at a saddle can be a mere contact. Energies count from the surface before the step, with any arriving gas far away. An imaginary wavenumber is from DFT's curvature along a direction that the optimiser's model gave, so its size is a lower limit. Stiff vibrations are the harmonic ones above 1300 cm⁻¹, of the atoms around the reacting bonds alone. The dipole is the whole cell's, and is positive where its positive end is on top.", "in_order": [{"state": "the surface before the step", "is": "a minimum", "energy_eV": 0.0, "lengths_Å": {"Si65–H68": 1.76}, "stiff_vibrations_per_cm": [1678, 1686, 2234], "bonded_neighbours_Å": {"Si65": "H69 1.48, H68 1.76, H67 1.77, W64 2.47, W49 2.49, W52 2.68, W61 3.16", "H68": "Si65 1.76, W49 1.81"}, "bader_charges_e": {"Si65": 1.08, "H68": -0.54}, "work_function_eV": 4.75, "dipole_e_Å": 0.2}, {"state": "the path's start", "is": "a minimum", "energy_eV": 0.0, "lengths_Å": {"Si65–H68": 1.77}}, {"state": "the saddle", "is": "a saddle", "energy_eV": 0.04, "lengths_Å": {"Si65–H68": 2.04}, "imaginary_wavenumber_per_cm": 525, "stiff_vibrations_per_cm": [1662, 1735, 2226], "bonded_neighbours_Å": {"Si65": "H69 1.48, H67 1.75, W49 2.46, W64 2.47, W52 2.70, W61 3.10", "H68": "W49 1.79"}, "bader_charges_e": {"Si65": 0.9, "H68": -0.36}, "work_function_eV": 4.75, "dipole_e_Å": 0.21}, {"state": "the path's end", "is": "a minimum", "energy_eV": -0.43, "lengths_Å": {"Si65–H68": 3.38}, "stiff_vibrations_per_cm": [1640, 2198], "bonded_neighbours_Å": {"Si65": "H69 1.48, H67 1.74, W49 2.47, W64 2.47, W52 2.71, W61 3.05", "H68": "W50 1.92, W49 1.99, W54 2.04"}, "bader_charges_e": {"Si65": 0.75, "H68": -0.48}, "work_function_eV": 4.79, "dipole_e_Å": 0.18, "other_bonds_since_the_reactants": "W50–H68 and W54–H68 formed"}]}, "structures": {"about": "Positions in Å of the reacting groups and the atoms that hold them, with the vacuum along +z. The slab is periodic in its plane, so two bonded atoms may be printed a cell apart. The minima and saddles are r²SCAN+rVV10's.", "the path's start": "W49 3.64 5.22 12.70; W50 2.72 7.77 12.64; W52 4.55 2.57 12.73; W54 5.48 7.75 12.63; W61 0.89 5.18 12.66; W64 1.80 2.56 12.70; Si65 2.95 3.72 14.55; H67 1.61 2.57 14.50; H68 3.65 5.34 14.50; H69 2.91 3.75 16.03", "the saddle": "W49 3.65 5.23 12.69; W50 2.72 7.76 12.66; W52 4.56 2.59 12.75; W54 5.48 7.74 12.62; W61 0.88 5.17 12.66; W64 1.81 2.56 12.69; Si65 2.91 3.77 14.53; H67 1.60 2.62 14.49; H68 3.32 5.77 14.36; H69 2.82 3.91 16.01", "the path's end": "W49 3.66 5.22 12.69; W50 2.71 7.78 12.65; W52 4.54 2.59 12.75; W54 5.48 7.72 12.64; W61 0.92 5.19 12.68; W64 1.80 2.55 12.68; Si65 2.88 3.78 14.53; H67 1.53 2.69 14.47; H68 4.00 6.87 13.75; H69 2.83 3.84 16.02"}, "run_times": ["search for the lowest product with the learned potential PET-MAD and D3(BJ), 2 runs (69 atoms): 123 to 160 s each on 16 vCPUs (AMD EPYC, Intel Xeon).", "first guesses at the step's saddles with the learned potential PET-MAD and D3(BJ), 2 runs (69 atoms): 139 to 227 s each on 16 vCPUs (AMD EPYC, Intel Xeon).", "relaxations with a learned potential, and not DFT, 2 runs (69 atoms): 12 to 45 s each on one shared H100.", "checks of the proposed structures with the learned potential PET-MAD and D3(BJ), 3 runs (69 atoms): 13 to 65 s each on 8 vCPUs (AMD EPYC, Intel Xeon).", "r²SCAN+rVV10 relaxation in our DFT code, with the learned potential PET-MAD choosing the steps, 10 runs (64 to 69 atoms): 97 to 368 s each on 16 vCPUs (AMD EPYC, AMD EPYC 9755, Intel Xeon, Intel Xeon 6975P-C).", "r²SCAN+rVV10 single point in our DFT code, with a search for lower electronic states, 13 runs (64 to 69 atoms): 439 to 1,552 s each on 16 vCPUs (AMD EPYC, Intel Xeon).", "r²SCAN+rVV10 relaxation of a molecule in our DFT code, with the learned potential PET-MAD choosing the steps (5 atoms): 16 s on 8 vCPUs (AMD EPYC).", "r²SCAN+rVV10 single point of a molecule in our DFT code, with a search for lower electronic states (5 atoms): 19 s on 8 vCPUs (AMD EPYC).", "search for the step's paths with the learned potential PET-MAD and D3(BJ) (69 atoms): 484 s on 16 vCPUs (Intel Xeon).", "searches for saddles and their ends with a learned potential, and not DFT, 3 runs (69 atoms): 11 to 66 s each on one shared H100.", "turning groups about their bonds, with no energies: 3 s on 4 vCPUs (Intel Xeon).", "r²SCAN+rVV10 search for saddles and their ends in our DFT code, with the learned potential PET-MAD choosing the steps (69 atoms): 3,980 s on 16 vCPUs (AMD EPYC).", "rev-vdW-DF2 single point in our DFT code, with a search for lower electronic states (69 atoms): 221 s on 16 vCPUs (AMD EPYC).", "RPBE single point in our DFT code, with a search for lower electronic states (69 atoms): 763 s on 16 vCPUs (Intel Xeon).", "rev-vdW-DF2 single points on 2 structures in our DFT code, with a search for lower electronic states (69 atoms): 606 s on 16 vCPUs (AMD EPYC).", "RPBE single points on 2 structures in our DFT code, with a search for lower electronic states (69 atoms): 1,568 s on 16 vCPUs (Intel Xeon).", "r²SCAN+rVV10 force constants by finite differences in our DFT code, 3 runs (69 atoms): 696 to 1,691 s each on 16 vCPUs (AMD EPYC, Intel Xeon)."]}